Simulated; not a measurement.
{"formula": "K4OI2", "space_group": "I4/mmm", "property": "effective masses", "method": {"name": "r²SCAN+rVV10 without spin–orbit coupling or phonons, as the bare bands' conductivity masses, averaged over each edge's carriers at 300 K", "program": "The DFT code and BoltzTraP2 26.3.1", "known_error": "In our tests against HSE06 with spin–orbit coupling, r²SCAN's mean masses were 8% off for the electrons of 12 semiconductors and 13% off for the holes of nine, which were mostly too light."}, "notes": ["A carrier's mass is the harmonic mean over directions.", "The distance to the next band is the least at one k-point, among the states within 0.1 eV of the edge.", "Values are capped at 50 mₑ. A heavier mass is only rough, and the interpolation's noise can make it far too light.", "The remaining notes are on the crystal's structure and ground state.", "The gap in r²SCAN+rVV10 is typically 20 to 30% too narrow, by our tests."], "structure": {"cell": {"a": 5.215, "c": 17.321}, "sites": [["K", "4c", 0, 0.5, 0], ["K", "4e", 0, 0, 0.1478], ["O", "2a", 0, 0, 0], ["I", "4e", 0, 0, 0.3527]], "relaxed_in": "r²SCAN+rVV10", "starting_structure": "a calculated one from the Materials Project"}, "values": {"electron_mass_mₑ": 0.37, "electron_masses_by_direction_mₑ": {"in the ab plane": 0.35, "along c": 0.4}, "electron_density_of_states_mass_mₑ": 0.36, "effective_density_of_conduction_states_at_300_K_per_cm3": 5.4e+18, "conduction_bottom_at": "Γ", "distance_to_the_next_conduction_band_eV": 0.99, "hole_mass_mₑ": 2.1, "hole_masses_by_direction_mₑ": {"in the ab plane": 1.4, "along c": "over 50"}, "hole_density_of_states_mass_mₑ": 6.5, "effective_density_of_valence_states_at_300_K_per_cm3": 4.2e+20, "valence_top_at": "Γ", "distance_to_the_next_valence_band_eV": 0.0}, "ground_state": {"method": "r²SCAN+rVV10", "program": "dft", "energy_above_hull_meV_per_atom": 0, "magnetic_order": "none"}, "notes_on_the_results": {"notes": ["Holes, whose edge lies at Γ: 1.39 mₑ in the ab plane and 170 along c, with a harmonic mean of 2.07. Their density-of-states mass, with all bands and valleys, is 6.51 mₑ. Two bands meet at the edge, to within 5 meV."]}, "run_times": {"this_property": ["r²SCAN+rVV10 single point with band energies, 2 runs (7 atoms, 36 k-points): 5 s (bands at 1 k-point) and 11 s (bands at 30 k-points) on 4 vCPUs (AMD EPYC).", "r²SCAN+rVV10 single point with band energies, 5 runs (7 atoms, 36 k-points): from 7 s (bands at 127 k-points) to 10 s (bands at 192 k-points) on 16 vCPUs, summing to 42 s.", "BoltzTraP2, band interpolation and Boltzmann transport (7 atoms, 4 bands, 569 irreducible k-points): 11 s on 4 vCPUs (Intel Xeon).", "Together these used 13 vCPU-minutes."]}}